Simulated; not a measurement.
{"formula": "Sr3Sb", "space_group": "Pnma", "property": "orbital make-up of the electronic states", "method": {"name": "r²SCAN+rVV10, with Löwdin's projections of the states", "program": "our DFT code", "known_error": "In our tests on 61 crystals, our DFT code and VASP agreed within 0.05 eV on a centre and 1 point on a share nine times in ten, but another choice of orbitals often changes a share by 10 to 60% of itself, and typically moves a centre by 0.1 eV, or by 0.3 for an early metal's d and 0.7 for a metal's p."}, "notes": ["Our DFT code projects the states on free atoms' orbitals, made orthogonal by Löwdin's method, and our own script averages over energy, so counts and shares are approximate.", "A shell's centre is the mean energy of the middle 80% of its filled states, over all its element's atoms, and its marks are the means around their 10% and 90% points. Its count includes its share of the bonds, so a formally empty shell has one too.", "Energies are from the Fermi level, and states are counted down to −17 eV. A shell may have gaps between its marks, so its centre is a mean and needn't be a level. Weight in a distant band can pull a mark far out, and the centre too.", "Densities of states are of both spins, and are converged to about 5%, except beside narrow peaks and in dips. Those at the Fermi level are averaged over about 0.1 eV, so beside a steep edge they take in its tail.", "The rest of the states lies in shells that aren't named, such as most elements' outer s, or in no orbital, as between the atoms. Most metals' empty p shells aren't projected on, so their neighbours' counts and shares take in part of that weight.", "The empty d shell of Sr is projected on for the shares, and not for the counts.", "The d shell of Sr is wide enough to take in part of the neighbours' states, so its weight at the Fermi level can be too high.", "These states are calculated without spin–orbit coupling, which would split Sb 5p."], "caution": "The crystal's structure or ground state is in some doubt; see the notes after the results.", "values": {"filled_shells": {"Sb 5s": {"electrons_per_atom": 1.8, "centre_eV": -9.21, "lower_mark_eV": -9.3, "upper_mark_eV": -7.6}, "Sb 5p": {"electrons_per_atom": 4.9, "centre_eV": -2.41, "lower_mark_eV": -3.2, "upper_mark_eV": -1.3}}, "states_at_the_fermi_level_per_eV_per_atom": 0.33, "mean_states_per_eV_per_atom_in_ranges_from_the_fermi_level": {"−1.5 to 0 eV": 0.49, "−0.3 to 0 eV": 0.38, "0 to 0.3 eV": 0.53, "0 to 1.5 eV": 0.92}, "shares_at_the_fermi_level_percent": {"Sr 4d": 75, "Sb 5p": 7, "the rest": 19}, "states_at_the_fermi_level_per_eV_per_atom_of_its_element": {"Sr 4d": 0.32, "Sb 5s": 0.002, "Sb 5p": 0.087}}, "structure": {"cell": {"a": 8.596, "b": 10.896, "c": 7.316}, "sites": [["Sr", "4c", 0.0332, 0.25, 0.141], ["Sr", "8d", 0.1738, 0.0593, 0.6595], ["Sb", "4c", 0.378, 0.25, 0.9296]], "relaxed_in": "r²SCAN+rVV10", "starting_structure": "a calculated one from the Alexandria database"}, "ground_state": {"method": "r²SCAN+rVV10", "program": "our DFT code", "energy_above_hull_meV_per_atom": 75, "magnetic_order": "ferromagnetic", "kind_of_order_is_decided_in_this_method": false}, "notes_on_the_results": {"notes": ["Within 1.5 eV of the Fermi level the density of states, per eV and atom and averaged over about 0.1 eV, is highest (1.45) at +1.40 eV. Within 1.5 eV of the Fermi level it is lowest (0.061) at the lower end of that range.", "The remaining notes are on the crystal's structure and ground state.", "DFT often gives a metal weak moments that the real one lacks, so this one's may not be real."]}, "run_times": {"this_property": ["Our DFT code, r²SCAN+rVV10 single point with density of states, 2 runs (16 atoms, 80 k-points, 432-point k-mesh for the density of states, spin-polarised): 6.6 to 7.2 min each on 16 vCPUs (Intel Xeon).", "Of these, the runs added for the analysis of the shells (methods run: r²SCAN+rVV10) used 1.9 vCPU-hours.", "Of these, the runs added for the analysis of the Fermi level (methods run: r²SCAN+rVV10) used 1.8 vCPU-hours.", "A calculation may also rest on runs that weren't added for it."]}}